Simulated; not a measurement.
{"formula": "ZrNi3As2", "space_group": "C2/m", "property": "relaxed structure and formation energy", "method": {"name": "r²SCAN", "program": "dft", "known_error": "On compounds other than oxides and halides in our tests, it missed measured formation enthalpies by 0.06 eV per atom and volumes by 1.6% on average. Its competing phases and elements may have used any of our builds. Put on one zero, their energies agreed within 0.13 meV per atom in nine of ten, but about one magnetic run in fifty ended in another state."}, "notes": ["A learned potential took the relaxation's first steps, and DFT finished it. No distortion of lower symmetry was looked for, except any that an order of spins or orbitals brings, so the crystal may be unstable against one.", "The hull is built from a list of measured and predicted phases of these elements, in the same method. Most of those were relaxed by a learned potential and then loosely by DFT, which in a few left the potential's cell as it was.", "In our tests the cohesive energies of 22 transition metals missed by 0.4 eV per atom on average, and a compound carries its elements' errors in proportion.", "The states at the Fermi level are averaged over about 0.1 eV.", "A label such as Zr1 counts that element's sites, in the structure's order.", "The formation energy is relative to ω-Zr (lower in r²SCAN than its usual form), ferromagnetic fcc Ni and black As (not its usual form).", "Our list of phases has no other structure of this formula, so none was compared."], "structure": {"cell": {"a": 15.099, "b": 3.726, "c": 9.222, "beta": 105.67}, "sites": [["Zr", "2a", 0, 0, 0], ["Zr", "4i", 0.1527, 0, 0.6992], ["Ni", "2d", 0, 0.5, 0.5], ["Ni", "4i", 0.0392, 0, 0.3403], ["Ni", "4i", 0.2139, 0, 0.389], ["Ni", "4i", 0.3214, 0, 0.0303], ["Ni", "4i", 0.3768, 0, 0.7942], ["As", "4i", 0.197, 0, 0.1331], ["As", "4i", 0.3585, 0, 0.5374], ["As", "4i", 0.4621, 0, 0.2074]], "relaxed_in": "r²SCAN", "before_relaxation": {"source": "a calculated one from the Alexandria database", "space_group": "C2/m", "cell": {"a": 15.28, "b": 3.754, "c": 9.293, "beta": 105.76}, "sites": [["Zr", "2a", 0, 0, 0], ["Zr", "4i", 0.1521, 0, 0.6998], ["Ni", "2d", 0, 0.5, 0.5], ["Ni", "4i", 0.0397, 0, 0.3408], ["Ni", "4i", 0.214, 0, 0.3895], ["Ni", "4i", 0.321, 0, 0.0299], ["Ni", "4i", 0.3773, 0, 0.7945], ["As", "4i", 0.1971, 0, 0.133], ["As", "4i", 0.3587, 0, 0.5368], ["As", "4i", 0.4619, 0, 0.2066]]}}, "values": {"formation_energy_eV_per_atom": -0.621, "energy_above_hull_meV_per_atom": 28, "cohesive_energy_eV_per_atom": 4.85, "band_gap_eV": 0.0, "states_at_fermi_level_per_eV_per_atom": 0.49, "unenhanced_sommerfeld_coefficient_mJ_per_K2_per_mol_of_atoms": 1.16, "density_g_per_cm3": 8.32, "volume_Å3_per_atom": 13.88, "magnetic_order": "none", "dimensions_of_bonding": 3, "is_polar": false, "nearest_neighbours_Å": {"Ni–As": 2.24, "Zr–Ni": 2.82, "Zr–As": 2.83}, "neighbours": {"Zr1": "6 As (4 at 2.84 and 2 at 2.90 Å) and 6 Ni (4 at 2.94 and 2 at 3.03 Å) [ZrAs₆ octahedron, angles 82 to 98°]", "Zr2": "11 Ni at 2.82 to 3.41 Å, 6 As (2 at 2.83, 2 at 2.84 and 2 at 3.02 Å) and 2 Zr at 3.73 Å [ZrAs₆ trigonal prism; 2 more As at 3.79 to 3.87 Å]", "Ni1": "4 As (2 at 2.25 and 2 at 2.60 Å, the nearest two 180° apart), 4 Ni at 2.54 Å and 4 Zr at 3.14 Å", "Ni2": "4 As (2 at 2.36 and 2 at 2.49 Å), 5 Ni (2 at 2.54, 1 at 2.55 and 2 at 2.73 Å) and 3 Zr (1 at 2.82, 1 at 3.03 and 1 at 3.29 Å)", "Ni3": "4 As (1 at 2.24, 1 at 2.30 and 2 at 2.35 Å), 5 Ni (1 at 2.55, 2 at 2.64 and 2 at 2.76 Å) and 3 Zr (2 at 3.01 and 1 at 3.23 Å) [NiAs₄ tetrahedron, angles 105 to 116°]", "Ni4": "4 As (1 at 2.30, 1 at 2.32 and 2 at 2.36 Å), 3 Ni (1 at 2.54 and 2 at 2.79 Å) and 2 Zr at 3.05 Å [NiAs₄ tetrahedron, angles 104 to 114°]", "Ni5": "4 As (1 at 2.31, 2 at 2.36 and 1 at 2.44 Å), 5 Ni (1 at 2.54, 2 at 2.64 and 2 at 2.73 Å) and 3 Zr (2 at 2.94 and 1 at 3.26 Å)", "As1": "6 Ni (1 at 2.30, 1 at 2.32 and 4 at 2.36 Å) and 3 Zr (1 at 2.90 and 2 at 3.02 Å)", "As2": "7 Ni at 2.24 to 2.49 Å and 2 Zr at 2.84 Å", "As3": "5 Ni at 2.30 to 2.60 Å and 4 Zr (2 at 2.83 and 2 at 2.84 Å)"}, "lowest_mixture_of_other_formulas": [{"formula": "ZrNi4As2", "space_group": "P4_2/mnm", "share_of_atoms": 0.523, "formation_energy_eV_per_atom": -0.571, "structure_is_from": "the Materials Project"}, {"formula": "Zr2Ni3As3", "space_group": "Pnma", "share_of_atoms": 0.368, "formation_energy_eV_per_atom": -0.861, "structure_is_from": "OQMD"}, {"formula": "Ni11As8", "space_group": "P4_12_12", "share_of_atoms": 0.109, "formation_energy_eV_per_atom": -0.309, "structure_is_from": "the Materials Project"}], "energy_above_that_mixture_meV_per_atom": 28}, "notes_on_the_results": {"notes": ["Through its 6 As, Zr1 shares edges with 4 Zr and 10 Ni, and corners with 8 Zr (Zr–As–Zr 140 to 153°) and 12 Ni. Through its 6 As, Zr2 shares faces with 2 Zr, edges with 1 Zr and 11 Ni, and corners with 4 Zr (Zr–As–Zr 140 to 153°) and 14 Ni. Through its 4 As, each Ni shares edges with 3 to 5 Zr and 3 to 7 Ni, and corners with 3 to 6 Zr and 6 to 13 Ni (Ni–As–Ni 104 to 145°).", "The relaxed crystal is itself among the listed phases, one from Alexandria.", "No lower state came from starting with parallel or opposed spins."]}, "run_times": {"relaxation_and_ground_state": ["The learned potential PET-OMat, first guess at the structure, which DFT may not use (18 atoms): 8 s on 4 vCPUs (Intel Xeon).", "r²SCAN single point (18 atoms, 36 k-points, spin-polarised): 25 s on 4 vCPUs (AMD EPYC).", "r²SCAN single point, 12 runs: from 7 s (18 atoms, 160 k-points, light settings) to 57 s (36 atoms, 72 k-points, spin-polarised, light settings) on 16 vCPUs, summing to 4.4 min.", "r²SCAN relaxation (18 atoms, 160 k-points, 5 steps): 20 s on 16 vCPUs (AMD EPYC).", "r²SCAN single point with band energies (18 atoms, 192 k-points, bands at 277 k-points): 24 s on 16 vCPUs (AMD EPYC).", "Together these used 85 vCPU-minutes."]}}